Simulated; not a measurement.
{"formula": "K3SbTe4", "space_group": "I-43m", "property": "relaxed structure and formation energy", "method": {"name": "r²SCAN+rVV10", "program": "dft"}, "notes": ["A learned potential took the relaxation's first steps, and DFT finished it. No distortion of lower symmetry was looked for, except any that an order of spins or orbitals brings, so the crystal may be unstable against one.", "The values with spin–orbit coupling rest on a further run, with no atom moved. All the others leave it out.", "The hull is built from a list of measured and predicted phases of these elements, in the same method. Most of those were relaxed by a learned potential and then loosely by DFT, which in a few left the potential's cell as it was.", "The formation energy is relative to bcc K, rhombohedral Sb and trigonal Te.", "Without spin–orbit coupling, a narrow gap in r²SCAN+rVV10 of a compound of Sb, Te, Hg or Tl can be too wide as well as too narrow."], "caution": "Some of these results are doubtful; see the notes after them.", "structure": {"cell": {"a": 8.438}, "sites": [["K", "6b", 0, 0.5, 0.5], ["Sb", "2a", 0, 0, 0], ["Te", "8c", 0.188, 0.188, 0.188]], "relaxed_in": "r²SCAN+rVV10", "before_relaxation": {"source": "a calculated one from the Alexandria database", "space_group": "I-43m", "cell": {"a": 8.634}, "sites": [["K", "6b", 0, 0.5, 0.5], ["Sb", "2a", 0, 0, 0], ["Te", "8c", 0.1853, 0.1853, 0.1853]]}}, "values": {"formation_energy_eV_per_atom": -0.808, "energy_above_hull_meV_per_atom": 20, "cohesive_energy_eV_per_atom": 2.76, "band_gap_eV": 0.55, "gap_is_direct": true, "least_direct_gap_eV": 0.55, "density_g_per_cm3": 4.14, "volume_Å3_per_atom": 37.56, "magnetic_order": "none", "formation_energy_with_spin_orbit_eV_per_atom": -0.809, "band_gap_with_spin_orbit_eV": 0.51, "least_direct_gap_with_spin_orbit_eV": 0.51, "dimensions_of_bonding": 3, "is_polar": false, "nearest_neighbours_Å": {"Sb–Te": 2.75, "K–Te": 3.46}, "neighbours": {"K": "8 Te (4 at 3.46 and 4 at 4.05 Å) [KTe₈ triangular dodecahedron]", "Sb": "4 Te at 2.75 Å [SbTe₄ tetrahedron]", "Te": "1 Sb at 2.75 Å and 6 K (3 at 3.46 and 3 at 4.05 Å)"}, "lowest_mixture_of_other_formulas": [{"formula": "K3SbTe3", "space_group": "P2_13", "share_of_atoms": 0.438, "formation_energy_eV_per_atom": -0.931, "structure_is_from": "the Materials Project"}, {"formula": "K2Te3", "space_group": "Pnma", "share_of_atoms": 0.312, "formation_energy_eV_per_atom": -0.858, "structure_is_from": "the Materials Project"}, {"formula": "KSbTe2", "space_group": "R-3m", "share_of_atoms": 0.25, "formation_energy_eV_per_atom": -0.611, "structure_is_by_analogy": true}], "energy_above_that_mixture_meV_per_atom": 20}, "notes_on_the_results": {"notes": ["With a gap as narrow as this crystal's, r²SCAN+rVV10 can put the wrong valley lowest, as it does in Ge.", "Another structure of this formula, one built by analogy with a form of K₃SbSe₄, in space group R3c, is level with the crystal, and has nearly the same volume.", "The relaxed crystal is itself among the listed phases, one built by analogy with a form of K₃SbS₄.", "No moments survive from a start with parallel spins.", "The band gap is direct, at H.", "Spin–orbit coupling changes the gap by at most a third, and on average narrows the direct gaps by under a third of the least one, so the bands are taken not to be inverted by it."], "on_the_method": {"known_error": "On compounds with a large volume per atom in our tests, it missed measured formation enthalpies by 0.06 eV per atom and volumes by 1.7% on average. Its competing phases and elements may have used any of our builds. Put on one zero, their energies agreed within 0.13 meV per atom in nine of ten, but about one magnetic run in fifty ended in another state."}}, "run_times": {"relaxation_and_ground_state": ["The learned potential PET-MAD, first guess at the structure, which DFT may not use (8 atoms): 10 s on 4 vCPUs (AMD EPYC).", "r²SCAN+rVV10 single point, 2 runs (8 atoms): 12 s (3×3×3 k-mesh, spin-polarised) and 16 s (4×4×4 k-mesh) on 4 vCPUs (Intel Xeon).", "r²SCAN+rVV10 relaxation, 2 runs (8 atoms): 12 s (3×3×3 k-mesh, 5 steps) and 14 s (5×5×5 k-mesh, 2 steps) on 4 vCPUs (Intel Xeon).", "r²SCAN+rVV10 single point with band energies, 2 runs (8 atoms, 5×5×5 k-mesh): 11 s (bands at 2 k-points) and 35 s (bands at 30 k-points) on 4 vCPUs (Intel Xeon).", "r²SCAN+rVV10+SOC single point with band energies, 2 runs (8 atoms, 4×4×4 k-mesh): 10 s (bands at 8 k-points) and 16 s (with a search for the band edges over many further k-points) on 16 vCPUs (Intel Xeon).", "Together these used 14 vCPU-minutes."]}}